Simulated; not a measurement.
{"formula": "Na2Ti6O13", "space_group": "C2/m", "property": "relaxed structure and ground state", "method": {"name": "rev-vdW-DF2", "program": "VASP 6.6.1", "in_general": "The crystal is relaxed with density functional theory in VASP, a plane-wave PAW code, using rev-vdW-DF2, a nonlocal van der Waals functional, with spin. DFT starts from a learned potential's guess (PET-MAD or PET-OMat) where that lies near the starting structure, and from the starting structure too where the guess goes far. A few collinear magnetic orders are tried wherever a moment survives, and the relaxation keeps the starting symmetry unless such an order lowers it. All this is at 0 K, for perfectly ordered crystals, without zero-point energy, spin–orbit coupling or a Hubbard U. VASP gives the energies, forces and stresses, and our own optimiser moves the atoms and the cell, with the stress corrected for the finite cutoff."}, "values": {"volume_Å3_per_atom": 12.27, "density_g_per_cm3": 3.49, "formation_energy_eV_per_atom": -3.061, "band_gap_eV": 3.02, "least_direct_gap_eV": 3.03, "magnetic_order": "none"}, "structure": {"cell": {"a": 15.125, "b": 3.739, "c": 9.221, "beta": 98.83}, "sites": [["Na", "4i", 0.4617, 0, 0.2692], ["Ti", "4i", 0.1147, 0, 0.0964], ["Ti", "4i", 0.1653, 0, 0.436], ["Ti", "4i", 0.2274, 0, 0.7695], ["O", "2a", 0, 0, 0], ["O", "4i", 0.0693, 0, 0.2929], ["O", "4i", 0.1259, 0, 0.6151], ["O", "4i", 0.1638, 0, 0.9144], ["O", "4i", 0.2406, 0, 0.2472], ["O", "4i", 0.2977, 0, 0.5705], ["O", "4i", 0.3564, 0, 0.8811]], "relaxed_in": "rev-vdW-DF2", "starting_structure": "a measured one from the Crystallography Open Database", "before_relaxation": {"space_group": "C2/m", "cell": {"a": 15.11, "b": 3.744, "c": 9.169, "beta": 98.98}, "sites": [["Na", "4i", 0.4611, 0, 0.2658], ["Ti", "4i", 0.1144, 0, 0.0973], ["Ti", "4i", 0.1663, 0, 0.4364], ["Ti", "4i", 0.228, 0, 0.7709], ["O", "2a", 0, 0, 0], ["O", "4i", 0.0705, 0, 0.2924], ["O", "4i", 0.1266, 0, 0.6141], ["O", "4i", 0.1637, 0, 0.9132], ["O", "4i", 0.24, 0, 0.2447], ["O", "4i", 0.297, 0, 0.5713], ["O", "4i", 0.3567, 0, 0.883]]}}, "measured": ["Measured at an unlisted temperature: a = 15.110 Å, b = 3.744 Å, c = 9.169 Å and β = 98.98° (Kataoka et al., Chemistry of Materials, 2011; COD 4000748). The relaxed volume is 0.6% larger. In the measured cell, the relaxed fractional coordinates put every atom within 0.04 Å of its measured place."], "notes_on_the_results": {"notes": ["Relaxed Na₂Ti₆O₁₃: space group C2/m, 21 atoms in the primitive cell, 12.27 Å³ per atom, 3.49 g/cm³", "Neighbours: Na has 6 O (2 at 2.47, 2 at 2.61 and 2 at 3.00 Å) [4 more O at 3.23 to 3.32 Å]. Ti1, Ti2 and Ti3 have 6 O at 1.76 to 2.26 Å [TiO₆ octahedron, uneven bonds, angles 77 to 109°]. O1 has 2 Ti at 1.82 Å (180° apart). O2 has 2 Ti at 1.81 and 2.03 Å (108° apart) and 2 Na at 2.47 Å. O3 has 2 Ti at 1.84 and 1.93 Å (109° apart) and 2 Na at 2.61 Å. O4 has 2 Ti at 1.76 and 1.94 Å (170° apart) and 2 Na at 3.00 Å. O5 has 4 Ti (2 at 1.94, 1 at 2.18 and 1 at 2.22 Å, the nearest two 148° apart). O6 has 4 Ti (2 at 1.95, 1 at 2.19 and 1 at 2.26 Å). O7 has 3 Ti (2 at 1.92 and 1 at 2.06 Å). The shortest Ti–Ti distance is 3.07 Å, Na–Ti 3.39 Å and Na–Na 3.74 Å.", "Formation energy: −3.061 eV per atom, from bcc Na (space group Im-3m), ω-Ti (space group P6/mmm; rev-vdW-DF2 puts this form 11 meV per atom lower than hcp Ti) and O₂ molecules.", "Magnetism: no moments survive from a start with parallel spins.", "Band gap (rev-vdW-DF2): 3.02 eV, indirect, from a point near k = (0.3, 0.42, −0.28) to a point near k = (1, 0.33, 0). The least direct gap is 3.03 eV, at a point near k = (1, 0.35, 0). Here k is in the reciprocal axes of the conventional cell."]}, "run_times": {"this_calculation": ["VASP, rev-vdW-DF2 single point, 2 runs (21 atoms): 77 s (25 k-points, spin-polarised, light settings) and 2.5 min (80 k-points) on 32 vCPUs.", "The learned potential PET-OMat, finite-difference Hessian to precondition DFT's relaxation (21 atoms): 13 s on 4 vCPUs (AMD EPYC).", "VASP, rev-vdW-DF2 relaxation (21 atoms, 25 k-points, 3 steps): 2.3 min on 32 vCPUs (AMD EPYC).", "VASP, rev-vdW-DF2 single point with band energies (21 atoms, 48 k-points, bands at 141 k-points): 6.5 min on 32 vCPUs (Intel Xeon).", "Together these used 6.7 vCPU-hours."]}}